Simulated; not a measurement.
{"formula": "CdAs", "space_group": "Pbca", "property": "band gap under pressure", "method": {"name": "r²SCAN, from cells of slightly less and more volume with the shape and atoms relaxed, at 0 K", "program": "dft", "known_error": "In our tests of r²SCAN on nine mostly stiff crystals without moments, the gap's dE/d ln V was on average 1.0 eV from the measured one and its dE/dP 7 meV per GPa, though a soft crystal's error per GPa can be many times that."}, "caution": "The crystal's structure or ground state is in some doubt; see the notes after the results.", "structure": {"cell": {"a": 6.038, "b": 7.852, "c": 8.086}, "sites": [["Cd", "8c", 0.0456, 0.1301, 0.1383], ["As", "8c", 0.1331, 0.5648, 0.9047]], "relaxed_in": "r²SCAN", "starting_structure": "a calculated one from the Materials Project"}, "values": {"gap_slope_with_pressure_meV_per_GPa": 18.7, "gap_slope_with_log_volume_eV": -1.09, "least_direct_gap_slope_with_log_volume_eV": -2.26, "hydrostatic_bulk_modulus_GPa": 58.2}, "ground_state": {"method": "r²SCAN", "program": "dft", "energy_above_hull_meV_per_atom": 11, "band_gap_eV": 0.41, "magnetic_order": "none"}, "notes_on_the_results": {"notes": ["With 2% less and more volume (steps of 0.02 in ln V), and the shape and atoms relaxed, the pressure changes by +1.22 and −1.11 GPa, which is a bulk modulus of 58.2 GPa. Each 1% of volume changes a by 0.40%, b by 0.24% and c by 0.36%.", "The r²SCAN gap changes by +22 meV when squeezed and by −22 meV when stretched, so dE/d ln V is −1.09 eV and dE/dP is 18.7 meV per GPa.", "The least direct gap changes by +46 meV when squeezed and by −45 meV when stretched, so its dE/d ln V is −2.26 eV and its dE/dP is 38.8 meV per GPa.", "The remaining notes are on the crystal's structure and ground state.", "In r²SCAN, a gap as narrow as this crystal's is often half the real one, or less."]}, "run_times": {"this_property": ["r²SCAN relaxation in a fixed cell, 6 runs (16 atoms, 96 k-points): from 13 s (1 step) to 36 s (4 steps) on 16 vCPUs, summing to 2.2 min.", "r²SCAN single point with band energies, 3 runs (16 atoms, 72 k-points, bands at 35 k-points): 16 to 26 s each on 16 vCPUs (Intel Xeon), summing to 58 s.", "Together these used 51 vCPU-minutes."]}}